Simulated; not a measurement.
{"formula": "CaTiW(PO4)3", "space_group": "Cc", "property": "a calculation that gave no result", "of": {"calculation": "piezoelectricity"}, "method": {"name": "piezoelectricity, for the crystal as relaxed in r²SCAN+U (U = 1.4 eV on Ti and 3 eV on W)", "program": "dft"}, "notes": ["Perturbation theory here doesn't take r²SCAN+U with spin. So this calculation moves atoms for the vibrations and the Born charges, and takes the electronic permittivity from HSE06, or failing that from PBEsol. It also repeats the whole in PBEsol, for comparison.", "The remaining notes are on the crystal's structure and ground state.", "The gap in r²SCAN+U may be too narrow, but a U on Mo or W can also open a gap in a crystal that is really a metal.", "The magnetic orders were compared without spin–orbit coupling, which is strong on W, and can change which is lowest.", "r²SCAN+U can choose the wrong magnetic order, or give one to a crystal that really has none.", "A U can give moments to a compound with one d electron that really has none, as it does the metal SrVO₃, and VO₂, whose ions really pair.", "With a U, an order of the d orbitals can distort a crystal far more than it really does."], "caution": "The crystal's structure or ground state is in some doubt; see the notes after the results.", "structure": {"cell": {"a": 15.053, "b": 8.765, "c": 8.854, "beta": 124.63}, "sites": [["Ca", "4a", 0, 0.2485, 0], ["Ti", "4a", 0.1433, 0.2498, 0.4282], ["W", "4a", 0.3526, 0.2509, 0.0554], ["P", "4a", 0.1001, 0.3974, 0.7359], ["P", "4a", 0.2472, 0.0411, 0.2368], ["P", "4a", 0.3925, 0.3969, 0.7395], ["O", "4a", 0.0095, 0.3211, 0.7445], ["O", "4a", 0.09, 0.3532, 0.5621], ["O", "4a", 0.0896, 0.4291, 0.2385], ["O", "4a", 0.1665, 0.1447, 0.2403], ["O", "4a", 0.1863, 0.0536, 0.5635], ["O", "4a", 0.2057, 0.3424, 0.9113], ["O", "4a", 0.288, 0.3462, 0.5667], ["O", "4a", 0.3168, 0.0521, 0.9122], ["O", "4a", 0.3305, 0.1484, 0.2365], ["O", "4a", 0.4011, 0.3578, 0.9175], ["O", "4a", 0.4043, 0.4272, 0.2475], ["O", "4a", 0.4857, 0.3254, 0.7409]], "relaxed_in": "r²SCAN+U (U = 1.4 eV on Ti and 3 eV on W)", "starting_structure": "a calculated one from the Alexandria database"}, "ground_state": {"method": "r²SCAN+U", "program": "dft", "energy_above_hull_meV_per_atom": 14, "magnetic_order": "ferrimagnetic", "kind_of_order_is_decided_in_this_method": false}, "notes_on_the_results": {"notes": ["Under a small strain the magnetic atoms' orbitals changed their filling, so the response couldn't be followed.", "The remaining notes are on the crystal's structure and ground state.", "The crystal's relaxation began in space group R3c with 36 atoms in the primitive cell, and didn't keep that symmetry.", "The lowest calculated mixture of competing phases rests on the fitted energy of W, with which that metal's compounds are usually off by 0.1 eV for each of its atoms, and seldom by over 0.3. Alloys and other metal-rich compounds of W are left out in r²SCAN+U, and one of them might lower the mixture.", "The magnetic order is undecided, since the lowest states are too close to rank with confidence.", "The gap depends on the order: in r²SCAN+U and on the same k-points, another state, with opposed spins and no net moment, has a gap that is 0.08 eV wider."]}, "run_times": {"this_calculation": ["r²SCAN+U finite-difference Γ-point phonons with their ground state (36 atoms, 3×3×3 k-mesh, spin-polarised): 79 min on 16 vCPUs (Intel Xeon).", "r²SCAN+U single point with Berry-phase polarisation, 116 runs (36 atoms, 4×4×4 k-mesh, spin-polarised): 47 s to 4.1 min each on 16 vCPUs (Intel Xeon), summing to 4.5 h.", "HSE06 single point (36 atoms, 2×2×2 k-mesh, spin-polarised): 6.7 min on 16 vCPUs (Intel Xeon).", "HSE06 DFPT permittivity and Born charges with their ground state (36 atoms, 2×2×2 k-mesh, further k-points of its own for the field's response, spin-polarised): 9.7 min on 32 vCPUs (Intel Xeon).", "Together these used 99 vCPU-hours."]}}